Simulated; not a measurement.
{"material": "YCu₂ on 4H-SiC(000-1)", "family": "contacts to silicon carbide", "design": {"semiconductor": "4H-SiC", "face": "(000-1)", "contact": "YCu2"}, "name": "YCu₂ on 4H-SiC(000-1)", "semiconductor": "4H-SiC", "semiconductor_face": "(000-1)", "contact": "YCu2", "contact_structure": "relaxed from COD 2310298", "contact_space_group": "Imma", "spin": "none, so any magnetic order is left out", "terminating_element": null, "segregated_element": null, "method": "Periodic cells of alternating semiconductor and contact, each with two interfaces and its own orientation of the contact, which takes the strain. The learned potential PET-MAD chose each cell's endings and arrangement. Our DFT code then relaxed all but the semiconductor's middle in r²SCAN (PAW, 480 eV). A barrier joins r²SCAN's Fermi level to the bulk's HSE06 band edges through the electrostatic potential in that middle, with spin–orbit coupling in the valence edge. It is the named face's, and the interface energy is the mean of that face's and the opposite one's. The interface energy is against the bulk semiconductor and the strained contact, whose strain energy is the learned potential's, at the chemical potentials given, which are in the middle of any range that is left free, and against the pure element for any added atoms. That with no reservoir has each cell at the potentials that favour it least, of those that the two crystals allow. A relaxation has settled once its forces are under 0.12 eV/Å and the next step promises under 0.03 eV, or once they are under 0.35 eV/Å and two steps have gained under 0.03 eV.", "check_against_measurements": {"summary": "This method failed its comparison with measurements on such contacts. Against 8 published barriers of cleanly laid or reacted contacts on bare 6H-SiC, it was 0.39 eV off (root mean square), and 0.18 eV too high on average. Seven more, on oxygen-covered 3C-SiC, were 0.71 eV too low. Over all 15, the difference between two contacts was 0.51 eV off, which is worse than the 0.41 eV of predicting none, and had the right sign in only 12 of 23 pairs that differ by 0.2 eV or more. Most compounds, and interface energies, are unchecked. The calculated gaps are 0.11 to 0.14 eV under the measured ones in Hara's thesis (Kyoto University). So these values are this method's, and aren't known to be a real contact's.", "properties": {}}, "notes": ["on this polar face the barrier is rough, as the potential's slope in the semiconductor's middle is followed in a straight line to the face", "every interface is clean and at 0 K; the search lets the outer 3 to 4 Å of each crystal mix, which for a reactive metal can take up most or all of the contact, as that may be only 11 Å thick", "the search is short and can miss the lowest arrangement, and the barriers have no image lowering or band bending", "the k-mesh is shifted to leave out the zone's centre, so states at a band's very edge aren't sampled; a negative barrier means that the Fermi level lies in the band, and its size is rough", "VASP supplied the band edges' small steps from the k-mesh to the true extrema, and the spin–orbit shift", "the search could add or remove outer atoms, so the element that meets the contact needn't be the one that usually ends this face"], "caution": "Some of these results are doubtful; see the notes after them.", "electron_barrier_eV": 2.02, "hole_barrier_eV": 1.11, "hse06_band_gap_eV": 3.14, "interface_energy_J_per_m2": 1.11, "interface_energy_with_no_reservoir_J_per_m2": 1.34, "values_are": "means over the cells", "cells_without_a_result": 0, "barrier_standard_error_eV": 0.14, "barrier_standard_error_is": "from the 0.27 eV by which such a contact's cells usually scatter", "chemical_potentials_against_the_elements_eV": {"Si": -0.36, "C": -0.36, "Y": -0.39, "Cu": -0.19}, "cells": [{"contact_face": "(112)", "contact_strains_percent": [0.9, -1.8], "area_angstrom2": 41.0, "formula": "C40Cu21Si44Y12", "electron_barrier_eV": 2.09, "hole_barrier_eV": 1.05, "interface_energy_J_per_m2": 1.15, "rough_electron_barrier_at_the_opposite_face_eV": 1.35, "k_mesh": [6, 4, 1], "largest_force_eV_per_angstrom": 0.113, "relaxation_settled": true, "thickest_mixed_layer_angstrom": 2.0, "contact_atoms": 33, "contact_atoms_over_3.6_angstrom_from_the_semiconductors": 18, "structure_from_the_learned_potential": {"lattice_angstrom": [[4.614, 2.664, 0.0], [-6.152, 5.327, 0.0], [-3.174, 1.562, 36.145]], "species": ["Y", "Cu", "Cu", "Y", "Cu", "Cu", "Y", "Si", "Cu", "Si", "Si", "Si", "Si", "Si", "C", "C", "C", "C", "C", "Si", "Si", "Si", "Si", "Si", "C", "C", "C", "C", "C", "Si", "Si", "Si", "Si", "Si", "C", "C", "C", "C", "C", "Si", "Si", "Si", "Si", "Si", "C", "C", "C", "C", "C", "Si", "Si", "Si", "Si", "Si", "C", "C", "C", "C", "C", "Si", "Si", "Si", "Si", "Si", "C", "C", "C", "C", "C", "Si", "Si", "Si", "Si", "Si", "C", "C", "C", "C", "C", "Si", "Si", "Si", "Si", "Si", "C", "C", "C", "C", "C", "Cu", "Si", "Si", "Y", "Y", "Cu", "Si", "Cu", "Y", "Cu", "Cu", "Y", "Cu", "Cu", "Y", "Cu", "Cu", "Y", "Cu", "Cu", "Y", "Cu", "Cu", "Y", "Cu", "Cu", "Y", "Cu"], "cartesian_positions_angstrom": [[-3.096, 5.002, -15.227], [-1.536, 2.385, -15.124], [0.841, 1.556, -14.596], [3.247, 2.969, -13.118], [-0.457, 6.533, -12.822], [-2.755, 2.96, -12.806], [-0.119, 3.634, -12.813], [-2.621, 5.354, -12.559], [1.324, 0.969, -12.209], [-1.647, 2.637, -10.5], [0.005, 5.432, -10.465], [1.525, 2.607, -10.434], [-6.088, 5.301, -10.38], [-3.015, 5.346, -10.284], [-0.044, 3.563, -9.926], [3.074, 3.523, -9.849], [-3.076, 3.56, -9.717], [-4.587, 6.208, -9.697], [-1.495, 6.239, -9.677], [-0.019, 3.564, -7.952], [3.078, 3.544, -7.915], [-3.082, 3.547, -7.852], [-4.608, 6.218, -7.832], [-1.52, 6.229, -7.826], [1.532, 4.419, -7.29], [-0.012, 1.793, -7.293], [-1.536, 4.437, -7.257], [3.081, 1.789, -7.242], [-4.602, 4.448, -7.211], [-0.009, 1.778, -5.372], [-4.61, 4.444, -5.33], [-3.073, 7.115, -5.348], [1.531, 4.433, -5.369], [-1.529, 4.435, -5.356], [1.537, 0.898, -4.723], [-3.07, 3.548, -4.725], [-1.54, 6.212, -4.72], [3.072, 3.559, -4.726], [0.003, 3.543, -4.723], [1.538, 0.888, -2.832], [-3.076, 3.552, -2.832], [-1.538, 6.215, -2.832], [3.076, 3.552, -2.832], [0.0, 3.552, -2.832], [-3.076, 5.327, -2.209], [-1.538, 2.664, -2.209], [0.0, 5.327, -2.209], [0.0, 0.0, -2.209], [1.538, 2.664, -2.209], [-3.076, 5.327, -0.315], [-1.538, 2.664, -0.315], [0.0, 5.327, -0.315], [0.0, 0.0, -0.315], [1.538, 2.664, -0.315], [1.538, 0.888, 0.315], [-3.076, 3.552, 0.315], [-1.538, 6.215, 0.315], [3.076, 3.552, 0.315], [0.0, 3.552, 0.315], [1.538, 0.888, 2.203], [-3.076, 3.552, 2.203], [-1.538, 6.215, 2.203], [3.076, 3.552, 2.203], [0.0, 3.552, 2.203], [0.0, 1.776, 2.826], [-4.614, 4.44, 2.826], [-3.076, 7.103, 2.826], [1.538, 4.44, 2.826], [-1.538, 4.44, 2.826], [-0.007, 1.782, 4.723], [-4.629, 4.433, 4.736], [-3.078, 7.083, 4.714], [1.518, 4.44, 4.72], [-1.545, 4.425, 4.734], [1.537, 0.89, 5.355], [-3.092, 3.556, 5.356], [-1.551, 6.192, 5.37], [3.062, 3.538, 5.311], [-0.002, 3.552, 5.362], [1.539, 0.925, 7.258], [3.056, 3.537, 7.18], [-1.512, 6.171, 7.284], [-3.093, 3.523, 7.262], [-0.009, 3.539, 7.29], [1.534, 2.687, 7.931], [-0.014, -0.018, 7.768], [-1.542, 2.654, 7.777], [-3.098, 5.301, 7.943], [0.03, 5.297, 7.941], [1.004, 2.148, 9.919], [0.071, 0.025, 9.635], [-3.672, 5.258, 9.82], [-2.286, 1.854, 9.787], [-0.807, 5.298, 10.267], [3.178, 1.78, 11.13], [-0.44, 2.9, 11.742], [-2.93, 3.992, 11.718], [0.895, 0.496, 12.383], [-1.129, 4.27, 13.393], [-2.5, 6.264, 13.355], [1.961, 3.927, 13.218], [0.156, 6.191, 13.589], [-0.289, 2.318, 14.647], [-2.654, 4.137, 15.632], [1.994, 1.552, 15.109], [0.11, 4.705, 15.615], [-6.065, 4.798, 15.871], [-2.161, 1.286, 16.174], [-3.546, 6.1, 17.405], [0.291, 2.536, 17.525], [-1.148, 5.191, 17.845], [3.089, 3.032, 18.436], [-3.058, 2.873, 18.835], [-5.255, 4.892, 18.709], [-0.578, 4.121, 20.095], [-2.761, 6.056, 20.094], [1.749, 3.366, 20.712]]}, "structure_relaxed_in_r2scan": {"lattice_angstrom": [[4.614, 2.664, 0.0], [-6.152, 5.327, 0.0], [-3.266, 1.536, 36.169]], "species": ["Y", "Cu", "Cu", "Y", "Cu", "Cu", "Y", "Si", "Cu", "Si", "Si", "Si", "Si", "Si", "C", "C", "C", "C", "C", "Si", "Si", "Si", "Si", "Si", "C", "C", "C", "C", "C", "Si", "Si", "Si", "Si", "Si", "C", "C", "C", "C", "C", "Si", "Si", "Si", "Si", "Si", "C", "C", "C", "C", "C", "Si", "Si", "Si", "Si", "Si", "C", "C", "C", "C", "C", "Si", "Si", "Si", "Si", "Si", "C", "C", "C", "C", "C", "Si", "Si", "Si", "Si", "Si", "C", "C", "C", "C", "C", "Si", "Si", "Si", "Si", "Si", "C", "C", "C", "C", "C", "Cu", "Si", "Si", "Y", "Y", "Cu", "Si", "Cu", "Y", "Cu", "Cu", "Y", "Cu", "Cu", "Y", "Cu", "Cu", "Y", "Cu", "Cu", "Y", "Cu", "Cu", "Y", "Cu", "Cu", "Y", "Cu"], "cartesian_positions_angstrom": [[-2.977, 5.052, -15.22], [-1.418, 2.439, -15.16], [0.909, 1.594, -14.662], [3.276, 2.922, -13.21], [-0.456, 6.494, -12.81], [-2.697, 2.901, -12.881], [-0.118, 3.628, -12.736], [-2.644, 5.291, -12.534], [1.337, 0.973, -12.276], [-1.667, 2.634, -10.496], [-0.025, 5.441, -10.452], [1.532, 2.605, -10.427], [-6.107, 5.321, -10.406], [-3.045, 5.34, -10.277], [-0.044, 3.564, -9.932], [3.065, 3.533, -9.826], [-3.103, 3.557, -9.708], [-4.608, 6.209, -9.681], [-1.533, 6.25, -9.682], [-0.023, 3.558, -7.946], [3.067, 3.54, -7.902], [-3.087, 3.548, -7.849], [-4.618, 6.217, -7.821], [-1.532, 6.23, -7.826], [1.522, 4.423, -7.282], [-0.02, 1.788, -7.279], [-1.537, 4.436, -7.255], [3.072, 1.785, -7.228], [-4.612, 4.443, -7.207], [-0.012, 1.784, -5.363], [-4.613, 4.441, -5.331], [-3.079, 7.109, -5.341], [1.529, 4.43, -5.366], [-1.535, 4.436, -5.354], [1.53, 0.894, -4.723], [-3.074, 3.545, -4.727], [-1.542, 6.213, -4.72], [3.071, 3.557, -4.727], [-0.003, 3.552, -4.726], [1.538, 0.888, -2.832], [-3.076, 3.552, -2.832], [-1.538, 6.215, -2.832], [3.076, 3.552, -2.832], [0.0, 3.552, -2.832], [-3.076, 5.327, -2.209], [-1.538, 2.664, -2.209], [0.0, 5.327, -2.209], [0.0, 0.0, -2.209], [1.538, 2.664, -2.209], [-3.076, 5.327, -0.315], [-1.538, 2.664, -0.315], [0.0, 5.327, -0.315], [0.0, 0.0, -0.315], [1.538, 2.664, -0.315], [1.538, 0.888, 0.315], [-3.076, 3.552, 0.315], [-1.538, 6.215, 0.315], [3.076, 3.552, 0.315], [0.0, 3.552, 0.315], [1.538, 0.888, 2.203], [-3.076, 3.552, 2.203], [-1.538, 6.215, 2.203], [3.076, 3.552, 2.203], [0.0, 3.552, 2.203], [0.0, 1.776, 2.826], [-4.614, 4.44, 2.826], [-3.076, 7.103, 2.826], [1.538, 4.44, 2.826], [-1.538, 4.44, 2.826], [0.006, 1.785, 4.725], [-4.615, 4.437, 4.732], [-3.072, 7.095, 4.718], [1.528, 4.443, 4.72], [-1.533, 4.426, 4.728], [1.546, 0.892, 5.356], [-3.082, 3.558, 5.354], [-1.542, 6.196, 5.365], [3.071, 3.546, 5.318], [0.009, 3.551, 5.359], [1.557, 0.939, 7.25], [3.072, 3.553, 7.186], [-1.503, 6.184, 7.265], [-3.079, 3.531, 7.257], [0.01, 3.547, 7.286], [1.549, 2.686, 7.93], [0.006, -0.005, 7.762], [-1.524, 2.669, 7.805], [-3.088, 5.31, 7.942], [0.034, 5.309, 7.921], [0.934, 2.158, 9.969], [0.077, 0.031, 9.627], [-3.686, 5.192, 9.798], [-2.299, 1.816, 9.78], [-0.845, 5.264, 10.191], [3.178, 1.74, 11.112], [-0.511, 2.866, 11.788], [-2.926, 3.971, 11.7], [0.882, 0.483, 12.36], [-1.122, 4.353, 13.351], [-2.531, 6.305, 13.358], [1.96, 3.866, 13.277], [0.184, 6.201, 13.566], [-0.28, 2.366, 14.597], [-2.632, 4.18, 15.597], [1.965, 1.556, 15.154], [0.133, 4.746, 15.633], [-6.071, 4.808, 15.907], [-2.134, 1.348, 16.204], [-3.558, 6.064, 17.446], [0.304, 2.547, 17.506], [-1.167, 5.197, 17.85], [3.094, 3.041, 18.435], [-3.065, 2.921, 18.758], [-5.276, 4.922, 18.757], [-0.565, 4.085, 20.034], [-2.73, 6.068, 20.182], [1.775, 3.372, 20.623]]}}, {"contact_face": "(101)", "contact_strains_percent": [2.8, -3.1], "area_angstrom2": 57.4, "formula": "C64Cu27Si63Y16", "electron_barrier_eV": 1.92, "hole_barrier_eV": 1.22, "interface_energy_J_per_m2": 1.2, "rough_electron_barrier_at_the_opposite_face_eV": 1.29, "k_mesh": [6, 4, 1], "largest_force_eV_per_angstrom": 0.039, "relaxation_settled": true, "thickest_mixed_layer_angstrom": 0.3, "contact_atoms": 43, "contact_atoms_over_3.6_angstrom_from_the_semiconductors": 28, "structure_from_the_learned_potential": {"lattice_angstrom": [[4.614, 2.664, 0.0], [-7.689, 7.991, 0.0], [3.457, -2.416, 36.534]], "species": ["Cu", "Cu", "Cu", "Cu", "Y", "Y", "Y", "Y", "C", "Cu", "Cu", "Cu", "Si", "Si", "Si", "Si", "Si", "Si", "Si", "C", "C", "C", "C", "C", "C", "C", "Si", "Si", "Si", "Si", "Si", "Si", "Si", "C", "C", "C", "C", "C", "C", "C", "Si", "Si", "Si", "Si", "Si", "Si", "Si", "C", "C", "C", "C", "C", "C", "C", "Si", "Si", "Si", "Si", "Si", "Si", "Si", "C", "C", "C", "C", "C", "C", "C", "Si", "Si", "Si", "Si", "Si", "Si", "Si", "C", "C", "C", "C", "C", "C", "C", "Si", "Si", "Si", "Si", "Si", "Si", "Si", "C", "C", "C", "C", "C", "C", "C", "Si", "Si", "Si", "Si", "Si", "Si", "Si", "C", "C", "C", "C", "C", "C", "C", "Si", "Si", "Si", "Si", "Si", "Si", "Si", "C", "C", "C", "C", "C", "C", "C", "Si", "Si", "Si", "Si", "Si", "Si", "Si", "C", "C", "C", "C", "C", "C", "C", "Y", "Y", "Y", "Y", "Cu", "Cu", "Cu", "Cu", "Cu", "Cu", "Cu", "Cu", "Y", "Y", "Y", "Y", "Cu", "Cu", "Cu", "Cu", "Cu", "Cu", "Cu", "Cu", "Y", "Y", "Y", "Y", "Cu", "Cu", "Cu", "Cu"], "cartesian_positions_angstrom": [[-1.1, 4.122, -14.549], [-2.768, 9.398, -14.504], [-4.772, 5.741, -14.45], [1.115, 3.056, -14.346], [-2.055, 6.594, -13.159], [-5.422, 8.546, -13.194], [-1.012, 1.104, -13.002], [1.298, 6.092, -12.927], [1.387, 2.68, -12.402], [-0.374, 3.848, -12.245], [-2.648, 9.18, -12.117], [-4.707, 5.97, -12.028], [1.521, 2.673, -10.549], [-1.54, 2.693, -10.437], [-0.078, 5.316, -10.41], [-3.118, 5.326, -10.38], [-7.626, 7.987, -10.375], [-4.549, 7.973, -10.362], [-1.54, 8.008, -10.279], [3.082, 3.552, -9.883], [-3.115, 3.537, -9.828], [-6.1, 8.91, -9.806], [0.005, 3.543, -9.772], [-1.583, 6.216, -9.761], [-3.062, 8.893, -9.68], [-4.609, 6.218, -9.67], [3.081, 3.554, -7.93], [1.556, 0.9, -7.893], [0.001, 3.548, -7.891], [-3.088, 3.544, -7.899], [-1.552, 6.214, -7.853], [-3.071, 8.892, -7.814], [-4.611, 6.221, -7.81], [0.001, 1.771, -7.286], [1.544, 4.436, -7.287], [-1.546, 4.431, -7.274], [3.074, 1.796, -7.256], [-0.003, 7.092, -7.251], [-6.147, 7.124, -7.232], [-3.072, 7.109, -7.22], [-0.002, 1.774, -5.37], [-6.15, 7.115, -5.339], [-4.618, 9.779, -5.353], [0.001, 7.097, -5.348], [-3.073, 7.106, -5.332], [1.541, 4.439, -5.37], [-1.54, 4.435, -5.361], [1.537, 0.897, -4.723], [-4.615, 6.213, -4.719], [-3.078, 8.886, -4.72], [-3.074, 3.548, -4.728], [-1.537, 6.211, -4.721], [3.075, 3.558, -4.728], [0.002, 3.551, -4.738], [1.538, 0.888, -2.832], [-4.614, 6.215, -2.832], [-3.076, 8.879, -2.832], [-3.076, 3.552, -2.832], [-1.538, 6.215, -2.832], [3.076, 3.552, -2.832], [0.0, 3.552, -2.832], [-4.614, 7.991, -2.209], [-3.076, 5.327, -2.209], [-1.538, 7.991, -2.209], [-1.538, 2.664, -2.209], [0.0, 5.327, -2.209], [0.0, 0.0, -2.209], [1.538, 2.664, -2.209], [-4.614, 7.991, -0.315], [-3.076, 5.327, -0.315], [-1.538, 7.991, -0.315], [-1.538, 2.664, -0.315], [0.0, 5.327, -0.315], [0.0, 0.0, -0.315], [1.538, 2.664, -0.315], [1.538, 0.888, 0.315], [-4.614, 6.215, 0.315], [-3.076, 8.879, 0.315], [-3.076, 3.552, 0.315], [-1.538, 6.215, 0.315], [3.076, 3.552, 0.315], [0.0, 3.552, 0.315], [1.538, 0.888, 2.203], [-4.614, 6.215, 2.203], [-3.076, 8.879, 2.203], [-3.076, 3.552, 2.203], [-1.538, 6.215, 2.203], [3.076, 3.552, 2.203], [0.0, 3.552, 2.203], [0.0, 1.776, 2.826], [-6.152, 7.103, 2.826], [-4.614, 9.767, 2.826], [0.0, 7.103, 2.826], [-3.076, 7.103, 2.826], [1.538, 4.44, 2.826], [-1.538, 4.44, 2.826], [-0.001, 1.777, 4.732], [-6.153, 7.109, 4.723], [-4.618, 9.77, 4.725], [0.004, 7.101, 4.72], [-3.073, 7.105, 4.717], [1.536, 4.436, 4.732], [-1.538, 4.431, 4.725], [1.536, 0.892, 5.366], [-4.612, 6.22, 5.338], [-3.081, 8.885, 5.346], [-3.077, 3.545, 5.36], [-1.535, 6.208, 5.334], [3.077, 3.548, 5.366], [-0.0, 3.549, 5.37], [-1.532, 6.192, 7.215], [-4.611, 6.22, 7.22], [-3.087, 8.885, 7.232], [3.084, 3.551, 7.264], [1.542, 0.896, 7.266], [-3.086, 3.536, 7.26], [-0.003, 3.557, 7.275], [-1.546, 7.976, 7.782], [-3.078, 5.327, 7.822], [-1.537, 2.651, 7.882], [-4.614, 7.993, 7.867], [-0.013, 5.326, 7.89], [-7.677, 7.99, 7.892], [1.545, 2.674, 7.899], [-1.578, 7.948, 9.637], [-3.12, 5.346, 9.715], [-1.565, 2.662, 9.794], [-4.613, 7.943, 9.787], [1.579, 2.721, 9.811], [-7.616, 7.964, 9.81], [-0.014, 5.343, 9.843], [-4.667, 6.17, 10.326], [-3.092, 3.575, 10.36], [-3.036, 8.829, 10.403], [-1.584, 6.212, 10.416], [-0.037, 3.568, 10.444], [1.591, 0.926, 10.464], [3.142, 3.536, 10.498], [0.094, 1.958, 12.177], [-1.144, 7.951, 12.292], [-4.33, 9.452, 12.316], [-2.147, 4.526, 12.298], [2.303, 4.133, 13.582], [0.22, 5.361, 13.616], [-3.732, 6.89, 13.665], [-6.204, 7.829, 13.704], [-0.728, 3.234, 14.664], [1.586, 2.112, 14.734], [-4.401, 4.824, 14.757], [-2.341, 8.518, 14.833], [-1.912, 5.753, 15.776], [4.127, 3.048, 15.779], [1.366, 4.955, 16.152], [-4.838, 7.57, 16.207], [1.626, 2.127, 17.209], [-4.506, 4.79, 17.226], [-0.706, 3.164, 17.187], [-2.294, 8.516, 17.27], [-0.671, 5.377, 18.368], [-6.863, 8.086, 18.438], [-3.046, 6.436, 18.407], [3.09, 3.798, 18.427], [-2.757, 3.645, 19.486], [-4.294, 8.962, 19.468], [0.568, 2.851, 19.876], [-1.045, 8.176, 19.889], [-6.836, 7.976, 20.949], [-0.721, 5.356, 20.821], [3.149, 3.767, 20.931], [-3.176, 6.423, 20.861]]}, "structure_relaxed_in_r2scan": {"lattice_angstrom": [[4.614, 2.664, 0.0], [-7.689, 7.991, 0.0], [3.497, -2.451, 36.6]], "species": ["Cu", "Cu", "Cu", "Cu", "Y", "Y", "Y", "Y", "C", "Cu", "Cu", "Cu", "Si", "Si", "Si", "Si", "Si", "Si", "Si", "C", "C", "C", "C", "C", "C", "C", "Si", "Si", "Si", "Si", "Si", "Si", "Si", "C", "C", "C", "C", "C", "C", "C", "Si", "Si", "Si", "Si", "Si", "Si", "Si", "C", "C", "C", "C", "C", "C", "C", "Si", "Si", "Si", "Si", "Si", "Si", "Si", "C", "C", "C", "C", "C", "C", "C", "Si", "Si", "Si", "Si", "Si", "Si", "Si", "C", "C", "C", "C", "C", "C", "C", "Si", "Si", "Si", "Si", "Si", "Si", "Si", "C", "C", "C", "C", "C", "C", "C", "Si", "Si", "Si", "Si", "Si", "Si", "Si", "C", "C", "C", "C", "C", "C", "C", "Si", "Si", "Si", "Si", "Si", "Si", "Si", "C", "C", "C", "C", "C", "C", "C", "Si", "Si", "Si", "Si", "Si", "Si", "Si", "C", "C", "C", "C", "C", "C", "C", "Y", "Y", "Y", "Y", "Cu", "Cu", "Cu", "Cu", "Cu", "Cu", "Cu", "Cu", "Y", "Y", "Y", "Y", "Cu", "Cu", "Cu", "Cu", "Cu", "Cu", "Cu", "Cu", "Y", "Y", "Y", "Y", "Cu", "Cu", "Cu", "Cu"], "cartesian_positions_angstrom": [[-1.138, 4.184, -14.57], [-2.734, 9.462, -14.608], [-4.789, 5.785, -14.546], [1.117, 3.116, -14.332], [-2.126, 6.67, -13.3], [-5.347, 8.606, -13.23], [-0.961, 1.118, -13.051], [1.276, 6.088, -12.886], [1.408, 2.732, -12.407], [-0.428, 3.871, -12.3], [-2.587, 9.262, -12.223], [-4.697, 5.982, -12.113], [1.524, 2.667, -10.539], [-1.531, 2.687, -10.437], [-0.084, 5.295, -10.403], [-3.12, 5.339, -10.4], [-7.631, 7.959, -10.379], [-4.567, 7.952, -10.384], [-1.535, 7.994, -10.332], [3.084, 3.542, -9.866], [-3.111, 3.536, -9.84], [-6.114, 8.897, -9.797], [0.01, 3.529, -9.743], [-1.578, 6.208, -9.752], [-3.067, 8.862, -9.688], [-4.617, 6.208, -9.663], [3.085, 3.547, -7.922], [1.555, 0.896, -7.892], [0.001, 3.54, -7.876], [-3.089, 3.541, -7.903], [-1.556, 6.209, -7.857], [-3.071, 8.877, -7.823], [-4.615, 6.214, -7.81], [0.002, 1.765, -7.27], [1.545, 4.434, -7.279], [-1.549, 4.426, -7.267], [3.078, 1.787, -7.251], [-0.005, 7.086, -7.246], [-6.15, 7.116, -7.229], [-3.074, 7.1, -7.212], [-0.001, 1.77, -5.365], [-6.152, 7.11, -5.34], [-4.616, 9.774, -5.353], [0.001, 7.092, -5.347], [-3.073, 7.102, -5.331], [1.542, 4.437, -5.367], [-1.543, 4.432, -5.36], [1.538, 0.893, -4.722], [-4.616, 6.21, -4.719], [-3.078, 8.882, -4.719], [-3.075, 3.546, -4.725], [-1.537, 6.207, -4.72], [3.076, 3.554, -4.726], [0.001, 3.549, -4.737], [1.538, 0.888, -2.832], [-4.614, 6.215, -2.832], [-3.076, 8.879, -2.832], [-3.076, 3.552, -2.832], [-1.538, 6.215, -2.832], [3.076, 3.552, -2.832], [0.0, 3.552, -2.832], [-4.614, 7.991, -2.209], [-3.076, 5.327, -2.209], [-1.538, 7.991, -2.209], [-1.538, 2.664, -2.209], [0.0, 5.327, -2.209], [0.0, 0.0, -2.209], [1.538, 2.664, -2.209], [-4.614, 7.991, -0.315], [-3.076, 5.327, -0.315], [-1.538, 7.991, -0.315], [-1.538, 2.664, -0.315], [0.0, 5.327, -0.315], [0.0, 0.0, -0.315], [1.538, 2.664, -0.315], [1.538, 0.888, 0.315], [-4.614, 6.215, 0.315], [-3.076, 8.879, 0.315], [-3.076, 3.552, 0.315], [-1.538, 6.215, 0.315], [3.076, 3.552, 0.315], [0.0, 3.552, 0.315], [1.538, 0.888, 2.203], [-4.614, 6.215, 2.203], [-3.076, 8.879, 2.203], [-3.076, 3.552, 2.203], [-1.538, 6.215, 2.203], [3.076, 3.552, 2.203], [0.0, 3.552, 2.203], [0.0, 1.776, 2.826], [-6.152, 7.103, 2.826], [-4.614, 9.767, 2.826], [0.0, 7.103, 2.826], [-3.076, 7.103, 2.826], [1.538, 4.44, 2.826], [-1.538, 4.44, 2.826], [-0.001, 1.776, 4.729], [-6.152, 7.108, 4.721], [-4.617, 9.768, 4.722], [0.004, 7.101, 4.718], [-3.073, 7.104, 4.716], [1.536, 4.436, 4.727], [-1.538, 4.432, 4.722], [1.537, 0.892, 5.362], [-4.612, 6.22, 5.337], [-3.079, 8.883, 5.344], [-3.076, 3.545, 5.354], [-1.534, 6.21, 5.332], [3.076, 3.548, 5.361], [0.0, 3.548, 5.364], [-1.532, 6.194, 7.214], [-4.61, 6.222, 7.219], [-3.085, 8.883, 7.231], [3.083, 3.551, 7.257], [1.544, 0.896, 7.261], [-3.086, 3.538, 7.252], [-0.003, 3.558, 7.266], [-1.542, 7.979, 7.787], [-3.076, 5.327, 7.819], [-1.537, 2.651, 7.871], [-4.613, 7.996, 7.869], [-0.013, 5.326, 7.882], [-7.677, 7.99, 7.882], [1.543, 2.674, 7.892], [-1.568, 7.956, 9.636], [-3.125, 5.346, 9.705], [-1.569, 2.664, 9.777], [-4.606, 7.942, 9.785], [1.576, 2.716, 9.8], [-7.624, 7.967, 9.794], [-0.018, 5.345, 9.828], [-4.657, 6.175, 10.331], [-3.097, 3.568, 10.352], [-3.029, 8.836, 10.407], [-1.586, 6.219, 10.419], [-0.039, 3.571, 10.434], [1.583, 0.924, 10.464], [3.133, 3.534, 10.486], [0.062, 1.948, 12.13], [-1.182, 7.936, 12.273], [-4.363, 9.464, 12.281], [-2.154, 4.551, 12.249], [2.31, 4.133, 13.619], [0.232, 5.34, 13.602], [-3.764, 6.877, 13.684], [-6.235, 7.846, 13.737], [-0.737, 3.233, 14.664], [1.581, 2.108, 14.738], [-4.401, 4.786, 14.723], [-2.376, 8.511, 14.82], [-1.916, 5.727, 15.786], [4.133, 3.031, 15.836], [1.361, 4.928, 16.153], [-4.86, 7.547, 16.24], [1.641, 2.099, 17.219], [-4.486, 4.774, 17.205], [-0.734, 3.178, 17.18], [-2.334, 8.52, 17.27], [-0.655, 5.402, 18.38], [-6.84, 8.086, 18.495], [-3.056, 6.474, 18.432], [3.089, 3.819, 18.448], [-2.747, 3.672, 19.457], [-4.283, 8.99, 19.548], [0.57, 2.875, 19.83], [-1.019, 8.247, 19.882], [-6.815, 8.006, 21.01], [-0.69, 5.381, 20.836], [3.173, 3.773, 20.942], [-3.153, 6.491, 20.885]]}}, {"contact_face": "(001)", "contact_strains_percent": [2.8, -4.7], "area_angstrom2": 57.4, "formula": "C63Cu27Si64Y16", "electron_barrier_eV": 2.03, "hole_barrier_eV": 1.11, "interface_energy_J_per_m2": 1.08, "rough_electron_barrier_at_the_opposite_face_eV": 1.41, "k_mesh": [4, 4, 1], "largest_force_eV_per_angstrom": 0.114, "relaxation_settled": true, "thickest_mixed_layer_angstrom": 0.5, "contact_atoms": 43, "contact_atoms_over_3.6_angstrom_from_the_semiconductors": 28, "structure_from_the_learned_potential": {"lattice_angstrom": [[6.152, 5.327, 0.0], [-7.689, 2.664, 0.0], [-5.105, -1.331, 36.983]], "species": ["Cu", "Cu", "Cu", "Cu", "Y", "Y", "Y", "Y", "Si", "Cu", "Cu", "Cu", "Si", "Si", "Si", "Si", "Si", "Si", "Si", "C", "C", "C", "C", "C", "C", "C", "Si", "Si", "Si", "Si", "Si", "Si", "Si", "C", "C", "C", "C", "C", "C", "C", "Si", "Si", "Si", "Si", "Si", "Si", "Si", "C", "C", "C", "C", "C", "C", "C", "Si", "Si", "Si", "Si", "Si", "Si", "Si", "C", "C", "C", "C", "C", "C", "C", "Si", "Si", "Si", "Si", "Si", "Si", "Si", "C", "C", "C", "C", "C", "C", "C", "Si", "Si", "Si", "Si", "Si", "Si", "Si", "C", "C", "C", "C", "C", "C", "C", "Si", "Si", "Si", "Si", "Si", "Si", "Si", "C", "C", "C", "C", "C", "C", "C", "Si", "Si", "Si", "Si", "Si", "Si", "Si", "C", "C", "C", "C", "C", "C", "C", "Si", "Si", "Si", "Si", "Si", "Si", "Si", "C", "C", "C", "C", "C", "C", "C", "Y", "Y", "Y", "Y", "Cu", "Cu", "Cu", "Cu", "Cu", "Cu", "Cu", "Cu", "Y", "Y", "Y", "Y", "Cu", "Cu", "Cu", "Cu", "Cu", "Cu", "Cu", "Cu", "Y", "Y", "Y", "Y", "Cu", "Cu", "Cu", "Cu"], "cartesian_positions_angstrom": [[-2.462, 6.852, -14.783], [0.599, 3.089, -14.689], [-3.304, 4.358, -14.633], [1.436, 5.574, -14.629], [-2.308, 1.635, -13.845], [-5.737, 3.021, -13.738], [-0.972, 4.99, -13.147], [2.966, 3.632, -12.89], [5.556, 5.075, -12.649], [0.153, 2.163, -12.483], [-3.315, 3.605, -12.105], [1.581, 6.232, -12.094], [-1.514, 2.674, -10.474], [1.472, 2.62, -10.455], [3.104, 5.392, -10.436], [-3.041, 5.319, -10.422], [-1.561, 7.98, -10.376], [-4.63, 2.665, -10.352], [0.054, 5.35, -10.348], [3.07, 3.559, -9.899], [-3.068, 3.55, -9.752], [-0.002, 3.563, -9.755], [-6.17, 3.535, -9.76], [-1.532, 0.916, -9.751], [-1.525, 6.206, -9.756], [1.57, 6.237, -9.702], [3.072, 3.558, -7.93], [-1.539, 0.903, -7.869], [-0.003, 3.552, -7.869], [-3.069, 3.551, -7.864], [-6.157, 3.549, -7.866], [-1.534, 6.211, -7.867], [1.549, 6.223, -7.834], [-4.614, 4.45, -7.28], [4.605, 4.44, -7.279], [1.544, 4.435, -7.266], [0.001, 1.777, -7.248], [-1.538, 4.439, -7.245], [-0.001, 7.104, -7.243], [-3.071, 1.785, -7.232], [0.001, 1.778, -5.352], [1.542, 4.436, -5.358], [-4.613, 4.447, -5.364], [4.608, 4.44, -5.365], [-3.073, 1.78, -5.343], [-1.537, 4.442, -5.35], [-0.001, 7.106, -5.348], [-6.148, 3.556, -4.725], [3.076, 3.553, -4.726], [-3.078, 3.557, -4.723], [-1.542, 6.219, -4.725], [-1.537, 0.887, -4.724], [0.002, 3.553, -4.724], [1.538, 6.214, -4.724], [-6.152, 3.552, -2.832], [3.076, 3.552, -2.832], [-3.076, 3.552, -2.832], [-1.538, 6.215, -2.832], [-1.538, 0.888, -2.832], [0.0, 3.552, -2.832], [1.538, 6.215, -2.832], [-4.614, 2.664, -2.209], [-3.076, 5.327, -2.209], [-1.538, 2.664, -2.209], [0.0, 5.327, -2.209], [0.0, 0.0, -2.209], [1.538, 2.664, -2.209], [3.076, 5.327, -2.209], [-4.614, 2.664, -0.315], [-3.076, 5.327, -0.315], [-1.538, 2.664, -0.315], [0.0, 5.327, -0.315], [0.0, 0.0, -0.315], [1.538, 2.664, -0.315], [3.076, 5.327, -0.315], [-6.152, 3.552, 0.315], [3.076, 3.552, 0.315], [-3.076, 3.552, 0.315], [-1.538, 6.215, 0.315], [-1.538, 0.888, 0.315], [0.0, 3.552, 0.315], [1.538, 6.215, 0.315], [-6.152, 3.552, 2.203], [3.076, 3.552, 2.203], [-3.076, 3.552, 2.203], [-1.538, 6.215, 2.203], [-1.538, 0.888, 2.203], [0.0, 3.552, 2.203], [1.538, 6.215, 2.203], [0.0, 1.776, 2.826], [1.538, 4.44, 2.826], [-4.614, 4.44, 2.826], [4.614, 4.44, 2.826], [-3.076, 1.776, 2.826], [-1.538, 4.44, 2.826], [0.0, 7.103, 2.826], [-0.005, 1.775, 4.725], [1.536, 4.435, 4.724], [-4.612, 4.442, 4.727], [4.612, 4.441, 4.728], [-3.074, 1.773, 4.726], [-1.535, 4.439, 4.725], [0.001, 7.104, 4.724], [-6.156, 3.556, 5.348], [3.073, 3.554, 5.358], [-3.071, 3.549, 5.35], [-1.536, 6.217, 5.351], [-1.54, 0.886, 5.366], [-0.001, 3.548, 5.36], [1.539, 6.208, 5.348], [-6.163, 3.562, 7.236], [1.542, 6.198, 7.237], [-1.539, 6.216, 7.241], [-3.067, 3.546, 7.24], [0.003, 3.539, 7.258], [3.071, 3.562, 7.256], [-1.539, 0.884, 7.27], [-4.626, 2.656, 7.799], [-3.081, 5.328, 7.836], [-0.002, 5.318, 7.853], [-7.684, 2.66, 7.87], [-1.531, 2.656, 7.887], [1.542, 2.664, 7.885], [3.075, 5.332, 7.898], [-4.655, 2.64, 9.662], [-3.09, 5.29, 9.732], [-0.042, 5.329, 9.752], [-1.506, 7.946, 9.787], [-1.562, 2.679, 9.813], [1.586, 2.685, 9.812], [3.077, 5.361, 9.845], [-3.119, 3.535, 10.32], [-1.563, 6.176, 10.393], [1.506, 6.251, 10.416], [-6.13, 3.555, 10.424], [3.102, 3.575, 10.437], [-1.503, 0.864, 10.457], [0.016, 3.558, 10.46], [-0.052, 1.745, 12.155], [-4.288, 3.06, 12.321], [-3.007, 6.572, 12.311], [0.901, 5.002, 12.422], [-2.589, 1.152, 13.666], [2.218, 2.633, 13.686], [-1.75, 3.622, 13.69], [-0.432, 7.508, 13.694], [-3.563, 4.581, 14.848], [-4.616, 1.531, 14.867], [0.253, 3.18, 14.878], [-0.737, 0.34, 14.879], [-1.041, 5.714, 15.769], [2.865, 4.434, 15.784], [-5.984, 3.734, 16.301], [-2.19, 2.421, 16.36], [-3.403, 5.056, 17.287], [0.456, 3.745, 17.285], [1.363, 6.383, 17.303], [5.238, 5.106, 17.291], [-0.539, 7.075, 18.598], [3.305, 5.783, 18.605], [2.36, 3.066, 18.581], [-1.464, 4.398, 18.589], [-4.114, 3.078, 19.499], [-0.212, 1.739, 19.494], [-2.952, 6.407, 20.034], [0.926, 5.07, 20.147], [-6.476, 2.385, 21.039], [-2.588, 1.097, 21.036], [-1.741, 3.714, 20.973], [2.176, 2.419, 21.021]]}, "structure_relaxed_in_r2scan": {"lattice_angstrom": [[6.152, 5.327, 0.0], [-7.689, 2.664, 0.0], [-5.123, -1.366, 37.046]], "species": ["Cu", "Cu", "Cu", "Cu", "Y", "Y", "Y", "Y", "Si", "Cu", "Cu", "Cu", "Si", "Si", "Si", "Si", "Si", "Si", "Si", "C", "C", "C", "C", "C", "C", "C", "Si", "Si", "Si", "Si", "Si", "Si", "Si", "C", "C", "C", "C", "C", "C", "C", "Si", "Si", "Si", "Si", "Si", "Si", "Si", "C", "C", "C", "C", "C", "C", "C", "Si", "Si", "Si", "Si", "Si", "Si", "Si", "C", "C", "C", "C", "C", "C", "C", "Si", "Si", "Si", "Si", "Si", "Si", "Si", "C", "C", "C", "C", "C", "C", "C", "Si", "Si", "Si", "Si", "Si", "Si", "Si", "C", "C", "C", "C", "C", "C", "C", "Si", "Si", "Si", "Si", "Si", "Si", "Si", "C", "C", "C", "C", "C", "C", "C", "Si", "Si", "Si", "Si", "Si", "Si", "Si", "C", "C", "C", "C", "C", "C", "C", "Si", "Si", "Si", "Si", "Si", "Si", "Si", "C", "C", "C", "C", "C", "C", "C", "Y", "Y", "Y", "Y", "Cu", "Cu", "Cu", "Cu", "Cu", "Cu", "Cu", "Cu", "Y", "Y", "Y", "Y", "Cu", "Cu", "Cu", "Cu", "Cu", "Cu", "Cu", "Cu", "Y", "Y", "Y", "Y", "Cu", "Cu", "Cu", "Cu"], "cartesian_positions_angstrom": [[-2.414, 6.958, -14.776], [0.61, 3.068, -14.716], [-3.301, 4.358, -14.675], [1.462, 5.58, -14.705], [-2.253, 1.644, -13.866], [-5.708, 3.02, -13.786], [-0.959, 4.987, -13.185], [2.993, 3.634, -12.824], [5.618, 5.09, -12.624], [0.228, 2.176, -12.477], [-3.304, 3.596, -12.146], [1.605, 6.225, -12.171], [-1.52, 2.671, -10.478], [1.464, 2.615, -10.444], [3.077, 5.391, -10.416], [-3.038, 5.314, -10.42], [-1.573, 7.956, -10.361], [-4.641, 2.658, -10.38], [0.038, 5.34, -10.385], [3.062, 3.552, -9.896], [-3.076, 3.54, -9.752], [-0.009, 3.561, -9.746], [-6.177, 3.525, -9.755], [-1.545, 0.91, -9.753], [-1.525, 6.198, -9.73], [1.55, 6.232, -9.696], [3.068, 3.553, -7.925], [-1.547, 0.9, -7.871], [-0.01, 3.55, -7.867], [-3.075, 3.547, -7.864], [-6.162, 3.542, -7.867], [-1.536, 6.205, -7.855], [1.54, 6.222, -7.832], [-4.619, 4.446, -7.275], [4.601, 4.438, -7.272], [1.54, 4.433, -7.262], [-0.004, 1.774, -7.244], [-1.544, 4.435, -7.235], [-0.006, 7.101, -7.23], [-3.076, 1.781, -7.228], [-0.002, 1.774, -5.352], [1.54, 4.435, -5.356], [-4.616, 4.445, -5.362], [4.606, 4.438, -5.362], [-3.076, 1.779, -5.342], [-1.54, 4.438, -5.346], [-0.004, 7.103, -5.343], [-6.151, 3.554, -4.724], [3.075, 3.551, -4.726], [-3.081, 3.555, -4.722], [-1.544, 6.216, -4.724], [-1.539, 0.885, -4.723], [0.0, 3.551, -4.724], [1.536, 6.212, -4.722], [-6.152, 3.552, -2.832], [3.076, 3.552, -2.832], [-3.076, 3.552, -2.832], [-1.538, 6.215, -2.832], [-1.538, 0.888, -2.832], [0.0, 3.552, -2.832], [1.538, 6.215, -2.832], [-4.614, 2.664, -2.209], [-3.076, 5.327, -2.209], [-1.538, 2.664, -2.209], [0.0, 5.327, -2.209], [0.0, 0.0, -2.209], [1.538, 2.664, -2.209], [3.076, 5.327, -2.209], [-4.614, 2.664, -0.315], [-3.076, 5.327, -0.315], [-1.538, 2.664, -0.315], [0.0, 5.327, -0.315], [0.0, 0.0, -0.315], [1.538, 2.664, -0.315], [3.076, 5.327, -0.315], [-6.152, 3.552, 0.315], [3.076, 3.552, 0.315], [-3.076, 3.552, 0.315], [-1.538, 6.215, 0.315], [-1.538, 0.888, 0.315], [0.0, 3.552, 0.315], [1.538, 6.215, 0.315], [-6.152, 3.552, 2.203], [3.076, 3.552, 2.203], [-3.076, 3.552, 2.203], [-1.538, 6.215, 2.203], [-1.538, 0.888, 2.203], [0.0, 3.552, 2.203], [1.538, 6.215, 2.203], [0.0, 1.776, 2.826], [1.538, 4.44, 2.826], [-4.614, 4.44, 2.826], [4.614, 4.44, 2.826], [-3.076, 1.776, 2.826], [-1.538, 4.44, 2.826], [0.0, 7.103, 2.826], [-0.005, 1.775, 4.723], [1.536, 4.435, 4.721], [-4.614, 4.441, 4.725], [4.612, 4.44, 4.726], [-3.074, 1.772, 4.723], [-1.536, 4.438, 4.723], [0.001, 7.102, 4.722], [-6.156, 3.554, 5.343], [3.072, 3.554, 5.354], [-3.072, 3.549, 5.347], [-1.536, 6.215, 5.348], [-1.54, 0.885, 5.36], [-0.001, 3.548, 5.357], [1.539, 6.208, 5.345], [-6.163, 3.56, 7.228], [1.541, 6.198, 7.232], [-1.539, 6.215, 7.236], [-3.067, 3.549, 7.235], [0.002, 3.54, 7.254], [3.072, 3.56, 7.25], [-1.54, 0.884, 7.261], [-4.624, 2.658, 7.797], [-3.08, 5.331, 7.837], [0.0, 5.319, 7.856], [-7.685, 2.661, 7.861], [-1.531, 2.655, 7.885], [1.541, 2.662, 7.877], [3.073, 5.331, 7.89], [-4.651, 2.638, 9.648], [-3.086, 5.286, 9.728], [-0.043, 5.335, 9.748], [-1.511, 7.937, 9.768], [-1.568, 2.679, 9.803], [1.582, 2.679, 9.795], [3.071, 5.352, 9.828], [-3.116, 3.537, 10.317], [-1.558, 6.174, 10.395], [1.513, 6.256, 10.422], [-6.134, 3.542, 10.416], [3.09, 3.565, 10.438], [-1.512, 0.851, 10.45], [0.015, 3.558, 10.458], [-0.054, 1.75, 12.09], [-4.311, 3.058, 12.276], [-3.026, 6.585, 12.273], [0.886, 4.994, 12.385], [-2.589, 1.179, 13.666], [2.192, 2.593, 13.718], [-1.745, 3.642, 13.671], [-0.424, 7.55, 13.714], [-3.559, 4.58, 14.818], [-4.605, 1.566, 14.851], [0.236, 3.192, 14.869], [-0.728, 0.386, 14.861], [-1.042, 5.731, 15.776], [2.874, 4.46, 15.78], [-5.972, 3.762, 16.336], [-2.185, 2.444, 16.396], [-3.413, 5.041, 17.296], [0.453, 3.741, 17.296], [1.371, 6.412, 17.305], [5.255, 5.162, 17.29], [-0.543, 7.08, 18.592], [3.316, 5.79, 18.598], [2.358, 3.058, 18.584], [-1.466, 4.387, 18.584], [-4.111, 3.05, 19.533], [-0.19, 1.735, 19.572], [-2.95, 6.373, 20.065], [0.928, 5.062, 20.156], [-6.488, 2.341, 21.075], [-2.59, 1.077, 21.07], [-1.715, 3.711, 20.992], [2.183, 2.424, 21.036]]}}, {"contact_face": "(010)", "contact_strains_percent": [-2.6, -4.7], "area_angstrom2": 57.4, "formula": "C63Cu27Si63Y16", "electron_barrier_eV": 2.06, "hole_barrier_eV": 1.08, "interface_energy_J_per_m2": 1.03, "rough_electron_barrier_at_the_opposite_face_eV": 1.18, "k_mesh": [4, 4, 1], "largest_force_eV_per_angstrom": 0.042, "relaxation_settled": true, "thickest_mixed_layer_angstrom": 0.0, "contact_atoms": 43, "contact_atoms_over_3.6_angstrom_from_the_semiconductors": 32, "structure_from_the_learned_potential": {"lattice_angstrom": [[6.152, 5.327, 0.0], [-7.689, 2.664, 0.0], [-2.742, -0.221, 36.293]], "species": ["Cu", "Cu", "Cu", "Cu", "Y", "Y", "Y", "Y", "Cu", "Cu", "Cu", "Si", "Si", "Si", "Si", "Si", "Si", "Si", "C", "C", "C", "C", "C", "C", "C", "Si", "Si", "Si", "Si", "Si", "Si", "Si", "C", "C", "C", "C", "C", "C", "C", "Si", "Si", "Si", "Si", "Si", "Si", "Si", "C", "C", "C", "C", "C", "C", "C", "Si", "Si", "Si", "Si", "Si", "Si", "Si", "C", "C", "C", "C", "C", "C", "C", "Si", "Si", "Si", "Si", "Si", "Si", "Si", "C", "C", "C", "C", "C", "C", "C", "Si", "Si", "Si", "Si", "Si", "Si", "Si", "C", "C", "C", "C", "C", "C", "C", "Si", "Si", "Si", "Si", "Si", "Si", "Si", "C", "C", "C", "C", "C", "C", "C", "Si", "Si", "Si", "Si", "Si", "Si", "Si", "C", "C", "C", "C", "C", "C", "C", "Si", "Si", "Si", "Si", "Si", "Si", "Si", "C", "C", "C", "C", "C", "C", "C", "Y", "Y", "Y", "Y", "Cu", "Cu", "Cu", "Cu", "Cu", "Cu", "Cu", "Cu", "Y", "Y", "Y", "Y", "Cu", "Cu", "Cu", "Cu", "Cu", "Cu", "Cu", "Cu", "Y", "Y", "Y", "Y", "Cu", "Cu", "Cu", "Cu"], "cartesian_positions_angstrom": [[1.214, 3.795, -14.699], [-1.016, 3.337, -14.535], [1.904, 6.116, -14.464], [-1.764, 0.98, -14.46], [1.047, 1.197, -13.074], [-3.149, 3.221, -12.914], [-1.156, 6.084, -13.021], [3.2, 3.866, -12.905], [0.338, 3.851, -12.278], [1.544, 6.209, -12.047], [-1.601, 0.889, -12.029], [-3.056, 5.314, -10.505], [1.527, 2.71, -10.437], [-4.673, 2.644, -10.411], [6.107, 5.319, -10.408], [-1.472, 2.652, -10.39], [0.039, 5.293, -10.332], [3.076, 5.394, -10.304], [-3.076, 3.53, -9.866], [3.097, 3.568, -9.838], [-1.529, 6.199, -9.825], [-6.187, 3.574, -9.827], [0.014, 3.545, -9.693], [-1.526, 0.9, -9.68], [1.527, 6.231, -9.676], [-3.073, 3.545, -7.917], [3.083, 3.557, -7.902], [-6.165, 3.56, -7.895], [-1.539, 6.213, -7.894], [0.007, 3.549, -7.828], [-1.532, 0.895, -7.822], [1.538, 6.224, -7.818], [-4.612, 4.439, -7.301], [-1.547, 4.442, -7.27], [4.616, 4.431, -7.264], [-0.013, 7.114, -7.262], [1.551, 4.437, -7.244], [-3.074, 1.79, -7.241], [0.008, 1.776, -7.231], [0.005, 1.776, -5.339], [1.544, 4.439, -5.345], [-4.612, 4.439, -5.37], [4.612, 4.434, -5.355], [-3.075, 1.786, -5.344], [-1.543, 4.444, -5.358], [-0.006, 7.109, -5.354], [-6.146, 3.554, -4.726], [3.077, 3.546, -4.727], [-3.077, 3.558, -4.726], [-1.539, 6.217, -4.726], [-1.539, 0.886, -4.725], [-0.002, 3.555, -4.726], [1.536, 6.219, -4.727], [-6.152, 3.552, -2.832], [3.076, 3.552, -2.832], [-3.076, 3.552, -2.832], [-1.538, 6.215, -2.832], [-1.538, 0.888, -2.832], [0.0, 3.552, -2.832], [1.538, 6.215, -2.832], [-4.614, 2.664, -2.209], [-3.076, 5.327, -2.209], [-1.538, 2.664, -2.209], [0.0, 5.327, -2.209], [0.0, 0.0, -2.209], [1.538, 2.664, -2.209], [3.076, 5.327, -2.209], [-4.614, 2.664, -0.315], [-3.076, 5.327, -0.315], [-1.538, 2.664, -0.315], [0.0, 5.327, -0.315], [0.0, 0.0, -0.315], [1.538, 2.664, -0.315], [3.076, 5.327, -0.315], [-6.152, 3.552, 0.315], [3.076, 3.552, 0.315], [-3.076, 3.552, 0.315], [-1.538, 6.215, 0.315], [-1.538, 0.888, 0.315], [0.0, 3.552, 0.315], [1.538, 6.215, 0.315], [-6.152, 3.552, 2.203], [3.076, 3.552, 2.203], [-3.076, 3.552, 2.203], [-1.538, 6.215, 2.203], [-1.538, 0.888, 2.203], [0.0, 3.552, 2.203], [1.538, 6.215, 2.203], [0.0, 1.776, 2.826], [1.538, 4.44, 2.826], [-4.614, 4.44, 2.826], [4.614, 4.44, 2.826], [-3.076, 1.776, 2.826], [-1.538, 4.44, 2.826], [0.0, 7.103, 2.826], [-0.0, 1.775, 4.731], [1.537, 4.441, 4.724], [-4.616, 4.44, 4.723], [4.615, 4.441, 4.723], [-3.077, 1.773, 4.724], [-1.538, 4.437, 4.723], [0.002, 7.102, 4.724], [-6.149, 3.547, 5.357], [3.077, 3.554, 5.348], [-3.08, 3.55, 5.347], [-1.536, 6.211, 5.348], [-1.542, 0.885, 5.358], [0.0, 3.555, 5.357], [1.538, 6.214, 5.36], [-3.077, 3.539, 7.235], [-1.53, 6.218, 7.237], [3.067, 3.555, 7.238], [0.003, 3.557, 7.254], [1.539, 6.212, 7.26], [-6.148, 3.54, 7.255], [-1.548, 0.883, 7.256], [-3.076, 5.324, 7.836], [-1.542, 2.667, 7.843], [1.544, 2.659, 7.842], [6.146, 5.319, 7.848], [0.001, 5.341, 7.884], [-4.6, 2.651, 7.886], [3.06, 5.318, 7.89], [-3.081, 5.326, 9.71], [-1.508, 2.692, 9.748], [1.551, 2.612, 9.746], [6.106, 5.336, 9.757], [-0.032, 5.344, 9.805], [-4.582, 2.676, 9.808], [3.078, 5.293, 9.819], [0.016, 3.543, 10.327], [-6.164, 3.532, 10.331], [-1.545, 0.907, 10.339], [3.068, 3.513, 10.449], [-1.563, 6.234, 10.454], [-3.043, 3.56, 10.455], [1.537, 6.212, 10.552], [1.178, 4.098, 12.248], [-6.229, 2.277, 12.281], [-2.549, 1.654, 12.305], [-3.018, 5.308, 12.408], [0.026, 1.807, 14.017], [2.346, 2.183, 14.12], [5.41, 4.914, 14.134], [3.122, 4.482, 14.208], [-1.501, 3.565, 14.362], [-0.751, 5.764, 14.485], [1.554, 6.229, 14.541], [-3.82, 3.125, 14.518], [-3.171, 5.493, 16.079], [-6.282, 2.837, 16.054], [0.907, 3.82, 16.036], [-2.118, 1.238, 16.045], [-3.84, 3.141, 17.513], [-0.742, 5.794, 17.523], [-1.492, 3.548, 17.571], [1.58, 6.215, 17.461], [5.433, 4.877, 18.189], [2.341, 2.222, 18.22], [3.082, 4.476, 18.142], [0.031, 1.791, 18.217], [0.58, 4.238, 19.656], [-2.456, 1.563, 19.609], [-2.885, 5.133, 19.631], [-5.889, 2.431, 19.688], [0.044, 1.786, 21.038], [3.092, 4.457, 20.828], [2.334, 2.209, 21.037], [5.413, 4.891, 20.908]]}, "structure_relaxed_in_r2scan": {"lattice_angstrom": [[6.152, 5.327, 0.0], [-7.689, 2.664, 0.0], [-2.752, -0.208, 36.472]], "species": ["Cu", "Cu", "Cu", "Cu", "Y", "Y", "Y", "Y", "Cu", "Cu", "Cu", "Si", "Si", "Si", "Si", "Si", "Si", "Si", "C", "C", "C", "C", "C", "C", "C", "Si", "Si", "Si", "Si", "Si", "Si", "Si", "C", "C", "C", "C", "C", "C", "C", "Si", "Si", "Si", "Si", "Si", "Si", "Si", "C", "C", "C", "C", "C", "C", "C", "Si", "Si", "Si", "Si", "Si", "Si", "Si", "C", "C", "C", "C", "C", "C", "C", "Si", "Si", "Si", "Si", "Si", "Si", "Si", "C", "C", "C", "C", "C", "C", "C", "Si", "Si", "Si", "Si", "Si", "Si", "Si", "C", "C", "C", "C", "C", "C", "C", "Si", "Si", "Si", "Si", "Si", "Si", "Si", "C", "C", "C", "C", "C", "C", "C", "Si", "Si", "Si", "Si", "Si", "Si", "Si", "C", "C", "C", "C", "C", "C", "C", "Si", "Si", "Si", "Si", "Si", "Si", "Si", "C", "C", "C", "C", "C", "C", "C", "Y", "Y", "Y", "Y", "Cu", "Cu", "Cu", "Cu", "Cu", "Cu", "Cu", "Cu", "Y", "Y", "Y", "Y", "Cu", "Cu", "Cu", "Cu", "Cu", "Cu", "Cu", "Cu", "Y", "Y", "Y", "Y", "Cu", "Cu", "Cu", "Cu"], "cartesian_positions_angstrom": [[1.205, 3.77, -14.775], [-1.035, 3.381, -14.64], [1.946, 6.08, -14.536], [-1.77, 1.011, -14.528], [0.976, 1.248, -13.04], [-3.134, 3.212, -12.926], [-1.153, 6.123, -13.009], [3.168, 3.858, -12.899], [0.306, 3.9, -12.374], [1.564, 6.215, -12.103], [-1.632, 0.889, -12.078], [-3.05, 5.31, -10.525], [1.524, 2.705, -10.457], [-4.676, 2.651, -10.428], [6.123, 5.317, -10.417], [-1.472, 2.64, -10.394], [0.033, 5.278, -10.362], [3.069, 5.39, -10.305], [-3.074, 3.529, -9.86], [3.096, 3.565, -9.838], [-1.528, 6.196, -9.811], [-6.179, 3.572, -9.8], [0.014, 3.536, -9.68], [-1.526, 0.888, -9.673], [1.52, 6.227, -9.676], [-3.071, 3.545, -7.918], [3.084, 3.555, -7.907], [-6.163, 3.559, -7.891], [-1.534, 6.21, -7.895], [0.007, 3.546, -7.829], [-1.531, 0.89, -7.817], [1.534, 6.222, -7.82], [-4.609, 4.439, -7.292], [-1.545, 4.44, -7.261], [4.618, 4.428, -7.256], [-0.012, 7.112, -7.25], [1.552, 4.436, -7.239], [-3.074, 1.788, -7.238], [0.008, 1.774, -7.22], [0.006, 1.774, -5.338], [1.546, 4.438, -5.347], [-4.611, 4.439, -5.369], [4.614, 4.432, -5.354], [-3.075, 1.786, -5.345], [-1.543, 4.442, -5.357], [-0.006, 7.108, -5.352], [-6.145, 3.553, -4.723], [3.078, 3.546, -4.725], [-3.077, 3.557, -4.725], [-1.538, 6.215, -4.724], [-1.539, 0.885, -4.723], [-0.0, 3.555, -4.724], [1.538, 6.218, -4.726], [-6.152, 3.552, -2.832], [3.076, 3.552, -2.832], [-3.076, 3.552, -2.832], [-1.538, 6.215, -2.832], [-1.538, 0.888, -2.832], [0.0, 3.552, -2.832], [1.538, 6.215, -2.832], [-4.614, 2.664, -2.209], [-3.076, 5.327, -2.209], [-1.538, 2.664, -2.209], [0.0, 5.327, -2.209], [0.0, 0.0, -2.209], [1.538, 2.664, -2.209], [3.076, 5.327, -2.209], [-4.614, 2.664, -0.315], [-3.076, 5.327, -0.315], [-1.538, 2.664, -0.315], [0.0, 5.327, -0.315], [0.0, 0.0, -0.315], [1.538, 2.664, -0.315], [3.076, 5.327, -0.315], [-6.152, 3.552, 0.315], [3.076, 3.552, 0.315], [-3.076, 3.552, 0.315], [-1.538, 6.215, 0.315], [-1.538, 0.888, 0.315], [0.0, 3.552, 0.315], [1.538, 6.215, 0.315], [-6.152, 3.552, 2.203], [3.076, 3.552, 2.203], [-3.076, 3.552, 2.203], [-1.538, 6.215, 2.203], [-1.538, 0.888, 2.203], [0.0, 3.552, 2.203], [1.538, 6.215, 2.203], [0.0, 1.776, 2.826], [1.538, 4.44, 2.826], [-4.614, 4.44, 2.826], [4.614, 4.44, 2.826], [-3.076, 1.776, 2.826], [-1.538, 4.44, 2.826], [0.0, 7.103, 2.826], [0.002, 1.775, 4.728], [1.539, 4.441, 4.721], [-4.614, 4.439, 4.72], [4.616, 4.44, 4.72], [-3.075, 1.774, 4.721], [-1.536, 4.438, 4.72], [0.003, 7.102, 4.72], [-6.147, 3.547, 5.35], [3.079, 3.553, 5.342], [-3.077, 3.551, 5.342], [-1.535, 6.212, 5.343], [-1.54, 0.886, 5.351], [0.003, 3.554, 5.35], [1.54, 6.215, 5.351], [-3.071, 3.542, 7.229], [-1.528, 6.22, 7.229], [3.07, 3.553, 7.229], [0.008, 3.558, 7.245], [1.542, 6.214, 7.245], [-6.144, 3.54, 7.246], [-1.544, 0.886, 7.247], [-3.072, 5.325, 7.831], [-1.537, 2.669, 7.834], [1.549, 2.659, 7.835], [6.15, 5.32, 7.839], [0.006, 5.344, 7.869], [-4.596, 2.651, 7.873], [3.062, 5.318, 7.871], [-3.074, 5.326, 9.697], [-1.499, 2.691, 9.731], [1.554, 2.611, 9.732], [6.111, 5.34, 9.74], [-0.03, 5.337, 9.781], [-4.58, 2.684, 9.789], [3.089, 5.29, 9.787], [0.02, 3.545, 10.317], [-6.157, 3.537, 10.332], [-1.54, 0.902, 10.325], [3.079, 3.517, 10.439], [-1.556, 6.23, 10.443], [-3.041, 3.562, 10.446], [1.543, 6.211, 10.546], [1.245, 4.105, 12.17], [-6.26, 2.188, 12.197], [-2.617, 1.684, 12.205], [-3.024, 5.31, 12.371], [0.019, 1.804, 14.026], [2.324, 2.183, 14.142], [5.401, 4.914, 14.15], [3.124, 4.487, 14.233], [-1.512, 3.563, 14.3], [-0.742, 5.745, 14.461], [1.546, 6.229, 14.53], [-3.827, 3.129, 14.46], [-3.159, 5.463, 16.105], [-6.277, 2.807, 16.118], [0.885, 3.842, 16.103], [-2.145, 1.278, 16.09], [-3.852, 3.144, 17.639], [-0.748, 5.788, 17.642], [-1.501, 3.552, 17.687], [1.57, 6.222, 17.605], [5.421, 4.887, 18.184], [2.324, 2.229, 18.268], [3.08, 4.471, 18.176], [0.036, 1.791, 18.274], [0.574, 4.218, 19.768], [-2.42, 1.538, 19.728], [-2.921, 5.188, 19.736], [-5.924, 2.46, 19.816], [0.04, 1.77, 21.26], [3.07, 4.488, 21.042], [2.295, 2.256, 21.231], [5.39, 4.884, 21.232]]}}], "notes_on_the_results": {"notes": ["in 1 of its 4 cells the two crystals have mixed, so the interface isn't abrupt: the barrier there is that of the mixed layer found, and not of the contact's own crystal and face, and the interface energy includes the heat of that reaction, as far as this thin cell and short search let it go", "the search could add or remove atoms at the chemical potentials given, as if from a reservoir, and the interface energy includes what that gained; had the two crystals been their only source, with pure elements left over, the same cells would give 1.34 J/m², or less if those elements reacted in turn"]}, "run_times": ["structure search with the learned potential PET-MAD, 8 runs (117 to 197 atoms): 475 to 1,005 s each on 16 vCPUs (AMD EPYC, Intel Xeon).", "r²SCAN relaxation in our DFT code, 4 runs (117 to 170 atoms): 88 to 222 s each on 16 vCPUs (Intel Xeon).", "r²SCAN single point in our DFT code (117 atoms): 845 s on 16 vCPUs (Intel Xeon).", "r²SCAN single point in our DFT code, 3 runs (169 to 170 atoms): 174 to 631 s each on 16 vCPUs (Intel Xeon)."]}